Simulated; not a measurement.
{"formula": "Ag5In2O6", "space_group": "P-31m", "property": "optical response and colour of a metal", "method": {"name": "r²SCAN", "program": "dft", "known_error": "In our tests on 21 metals, its reflectance near 633 nm missed the measured one by 4 percentage points in the median, but by 19 to 28 in copper, TiN and AuAl₂, and in an earlier test by 38 in VN."}, "notes": ["The spectrum is that of independent particles, without local fields or spin–orbit coupling. The free electrons' damping isn't calculated, but taken as 0.1 eV. The transitions between bands are smeared by 0.1 eV, and their lifetimes, which would smooth peaks and dips, are left out.", "A reflectance is a flat surface's at normal incidence, and the colour is that of its mirror reflection in daylight. They and ε are means over polarisations. The film is free-standing and has that mean ε, and the sunlight is AM1.5G. The sphere is far smaller than the wavelength, and a value for a range is a mean over photon energy. The dip is the lowest clear local minimum from 390 to 750 nm, and its place is only rough.", "r²SCAN puts the filled d bands of Ag too high, so any transitions from them begin too low, in a true metal by some tenths of an eV.", "The lowest plasmon is taken as the first energy at which ε₁ rises through zero with an ε₂ under 2, or under 5 if that zero is sharp."], "caution": "The crystal's structure or ground state is in some doubt; see the notes after the results.", "structure": {"cell": {"a": 5.821, "c": 6.263}, "sites": [["Ag", "2e", 0, 0, 0.2337], ["Ag", "3f", 0.5, 0, 0], ["In", "2d", "1/3", "2/3", 0.5], ["O", "6k", 0.3816, 0, 0.3095]], "relaxed_in": "r²SCAN", "starting_structure": "a calculated one from the Open Quantum Materials Database"}, "values": {"unscreened_plasma_energy_of_free_electrons_eV": 1.95, "least_unscreened_plasma_energy_over_polarisations_eV": 1.79, "polarisation_of_plasmon_and_onset": "across c", "lowest_plasmon_eV": null, "interband_onset_eV": null, "reflectance_percent": {"450 nm": 22, "550 nm": 20, "633 nm": 19, "650 nm": 19}, "permittivity_at_633_nm": {"ε1": 5.7, "ε2": 2.3}, "dip_in_reflectance": {"wavelength_nm": 400, "reflectance_percent": 17}, "interband_ε2": {"0.5 eV": 11, "0.75 eV": 4.0, "1 eV": 2.2, "1.25 eV": 2.7, "1.5 eV": 1.9, "2 eV": 2.3, "3 eV": 3.1, "5 eV": 3.6}, "colour_CIELAB": {"L*": 52, "a*": -1, "b*": -2, "C*": 2}, "sunlight_absorbed_by_an_opaque_piece_percent": 78, "daylight_through_a_10_nm_film_percent": 70, "width_of_hyperbolic_range_eV": 0.0, "absorption_of_a_small_sphere_in_water_um2_per_um3": {"400 to 700 nm": 9.5, "700 to 1350 nm": 7.0}, "mean_interband_ε2_from_800_to_2500_nm": 3.7}, "ground_state": {"method": "r²SCAN", "program": "dft", "energy_above_hull_meV_per_atom": 26, "magnetic_order": "none"}, "notes_on_the_results": {"notes": ["The free electrons' plasma energy is 1.95 eV (2.0 across c and 1.8 along c). The plasmon is given for light polarised across c, where the crystal conducts best. That polarisation's ε₁ first rises through zero at 0.99 eV, but with an ε₂ of 2.7 that is too damped to count as a plasmon. With such a loss a zero counts only if its width is under a fifth of its energy, and this one's width is 0.54 eV. That polarisation has no plasmon up to 24 eV. By axis, the lowest plasmons are: none under 8 eV (a zero at 0.99 eV is too damped) across c and 0.88 eV along c.", "Up to 8 eV, the mean ε₂ of the transitions between bands has local peaks of 3.9 at 2.8 eV, 5.8 at 4.1 eV and 4.7 at 5.8 eV. For light polarised across c, the ε₂ of the transitions between bands is already over 1 at 0.3 eV, the lowest energy that is looked at, so no onset is given.", "Between 0.5 and 5 eV, a small sphere of it in water absorbs with its most prominent peak at 0.82 eV, where its cross-section for each volume is 23 μm² per μm³ and ε is −2.8 + 3.4i for the polarisation that absorbs most. By 5 eV that cross-section has risen further, to 37. The sphere's plasmon needs ε₁ near −3.5 and a small ε₂.", "From 0.89 eV to 0.99 eV, ε₁ is negative for one polarisation and positive for another. But to count as hyperbolic it has to be larger in size than ε₂ in both, and no such range is 0.05 eV wide. Within that stretch it comes nearest at 0.91 eV, where ε is −0.95 + 3.0i across c and 0.88 + 2.3i along c.", "The remaining notes are on the crystal's structure and ground state.", "By the formula's charges, there are holes on its Ag or its anions, which r²SCAN may spread too far. So the real crystal may have moments or a gap, as most other salts with such holes do in our calculations."]}, "run_times": {"this_property": ["r²SCAN single point with independent-particle optics (13 atoms, 448 k-points, 136 bands, k·p interpolation between the k-points): 93 s on 4 vCPUs (AMD EPYC)."]}}